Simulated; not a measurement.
{"formula": "Ni2Cu3Al3", "space_group": "P-1", "property": "relaxed structure and formation energy", "method": {"name": "r²SCAN", "program": "dft", "known_error": "On alloys and other crystals with few anions or none in our tests, it missed measured formation enthalpies by 0.05 eV per atom and volumes by 1.5% on average. Its competing phases and elements may have used any of our builds. Put on one zero, their energies agreed within 0.13 meV per atom in nine of ten, but about one magnetic run in fifty ended in another state."}, "notes": ["A learned potential took the relaxation's first steps, and DFT finished it. No distortion of lower symmetry was looked for, except any that an order of spins or orbitals brings, so the crystal may be unstable against one.", "The hull is built from a list of measured and predicted phases of these elements, in the same method. Most of those were relaxed by a learned potential and then loosely by DFT, which in a few left the potential's cell as it was.", "In our tests the cohesive energies of 22 transition metals missed by 0.4 eV per atom on average, and a compound carries its elements' errors in proportion.", "The states at the Fermi level are averaged over about 0.1 eV.", "A label such as Ni1 counts that element's sites, in the structure's order.", "The formation energy is relative to ferromagnetic fcc Ni, fcc Cu and fcc Al.", "Our list of phases has no other structure of this formula, so none was compared."], "values": {"formation_energy_eV_per_atom": -0.365, "energy_above_hull_meV_per_atom": 73, "cohesive_energy_eV_per_atom": 4.34, "band_gap_eV": 0.0, "states_at_fermi_level_per_eV_per_atom": 0.31, "unenhanced_sommerfeld_coefficient_mJ_per_K2_per_mol_of_atoms": 0.74, "density_g_per_cm3": 6.72, "volume_Å3_per_atom": 12.02, "magnetic_order": "none", "dimensions_of_bonding": 3, "is_polar": false, "nearest_neighbours_Å": {"Ni–Al": 2.41, "Ni–Cu": 2.49, "Cu–Al": 2.5}, "neighbours": {"Ni1": "5 Al at 2.43 to 2.46 Å, 5 Cu at 2.49 to 2.76 Å and 1 Ni at 2.81 Å", "Ni2": "6 Al at 2.41 to 2.55 Å, 5 Cu at 2.52 to 2.95 Å and 1 Ni at 2.81 Å [1 more Ni at 2.91 Å]", "Cu1": "7 Al at 2.51 to 2.58 Å, 3 Cu (1 at 2.52, 1 at 2.75 and 1 at 2.82 Å) and 1 Ni at 2.69 Å", "Cu2": "5 Ni at 2.49 to 2.57 Å, 3 Cu (1 at 2.50, 1 at 2.51 and 1 at 2.52 Å) and 5 Al at 2.67 to 2.81 Å", "Cu3": "6 Al at 2.50 to 2.70 Å, 3 Cu (1 at 2.50, 1 at 2.51 and 1 at 2.75 Å) and 3 Ni (2 at 2.76 and 1 at 2.89 Å)", "Al1": "3 Ni (1 at 2.41, 1 at 2.44 and 1 at 2.45 Å), 7 Cu at 2.50 to 2.81 Å and 3 Al (1 at 2.90, 1 at 2.98 and 1 at 3.05 Å)", "Al2": "5 Ni at 2.41 to 2.55 Å, 5 Cu at 2.51 to 2.78 Å and 1 Al at 2.81 Å", "Al3": "3 Ni (1 at 2.41, 1 at 2.43 and 1 at 2.46 Å), 6 Cu at 2.51 to 2.76 Å and 5 Al at 2.90 to 3.01 Å"}, "lowest_mixture_of_other_formulas": [{"formula": "Cu3Al", "space_group": "Pmmn", "share_of_atoms": 0.5, "formation_energy_eV_per_atom": -0.199, "structure_is_from": "the Materials Project"}, {"formula": "NiAl", "space_group": "Pm-3m", "share_of_atoms": 0.5, "formation_energy_eV_per_atom": -0.676, "structure_is_from": "the Materials Project"}], "energy_above_that_mixture_meV_per_atom": 73}, "structure": {"cell": {"a": 5.018, "b": 6.38, "c": 6.569, "alpha": 79.26, "beta": 72.87, "gamma": 74.42}, "sites": [["Ni", "2i", 0.1416, 0.4364, 0.1941], ["Ni", "2i", 0.3571, 0.2974, 0.5748], ["Cu", "2i", 0.1064, 0.9556, 0.6836], ["Cu", "2i", 0.36, 0.5743, 0.8019], ["Cu", "2i", 0.3798, 0.7976, 0.0724], ["Al", "2i", 0.1146, 0.208, 0.9443], ["Al", "2i", 0.1493, 0.6678, 0.4516], ["Al", "2i", 0.3887, 0.0709, 0.3086]], "relaxed_in": "r²SCAN", "before_relaxation": {"source": "a calculated one from the Alexandria database", "space_group": "P-1", "cell": {"a": 5.071, "b": 6.415, "c": 6.63, "alpha": 78.96, "beta": 73.74, "gamma": 75.42}, "sites": [["Ni", "2i", 0.1396, 0.4333, 0.1985], ["Ni", "2i", 0.3524, 0.2975, 0.5769], ["Cu", "2i", 0.0992, 0.9567, 0.6848], ["Cu", "2i", 0.361, 0.5753, 0.8036], ["Cu", "2i", 0.3815, 0.8024, 0.073], ["Al", "2i", 0.1111, 0.2115, 0.9439], ["Al", "2i", 0.1545, 0.6675, 0.4509], ["Al", "2i", 0.3937, 0.0708, 0.3103]]}}, "notes_on_the_results": {"notes": ["No lower state came from starting with parallel or opposed spins."]}, "run_times": {"relaxation_and_ground_state": ["The learned potential PET-OMat, first guess at the structure, which DFT may not use (16 atoms): 14 s on 4 vCPUs (Intel Xeon).", "r²SCAN single point (16 atoms, 48 k-points, spin-polarised): 30 s on 4 vCPUs (Intel Xeon).", "r²SCAN single point, 12 runs: from 8 s (16 atoms, 175 k-points, light settings) to 1.8 min (32 atoms, 96 k-points, spin-polarised, light settings) on 16 vCPUs (Intel Xeon), summing to 6.3 min.", "r²SCAN relaxation, 2 runs (16 atoms, 7 steps): 38 s (240 k-points) and 57 s (480 k-points) on 16 vCPUs (Intel Xeon).", "r²SCAN single point with band energies (16 atoms, 240 k-points, bands at 634 k-points): 53 s on 16 vCPUs (Intel Xeon).", "Together these used 2.4 vCPU-hours."]}}